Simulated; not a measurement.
{"formula": "Ag2CuPtO4", "space_group": "P2/m", "property": "surface energy and band edges", "of": {"face": "(0 0 1)", "terminations": ["O, with O at 1.09 Å and CuPt at 1.33 Å beneath it as cut", "2 Ag, with O at 1.41 Å beneath it as cut"]}, "method": {"name": "r²SCAN on a slab, with HSE06 for the band edges that are marked so", "program": "dft"}, "notes": ["The slab's two sides differ, so its energy and stress are their means, and any pair of numbers is in the order of the terminations.", "The slab is bare and stoichiometric. A learned potential (PET-OMat) chose its cut and starting positions, from which r²SCAN relaxed it, with its middle held.", "The values leave out spin–orbit coupling.", "The remaining notes are on the crystal's structure and ground state.", "r²SCAN can choose the wrong magnetic order, or give one to a crystal that really has none."], "caution": "Some of these results are doubtful; see the notes after them.", "structure": {"cell": {"a": 6.395, "b": 3, "c": 6.293, "beta": 119.45}, "sites": [["Ag", "1a", 0, 0, 0], ["Ag", "1d", 0.5, 0, 0], ["Cu", "1c", 0, 0, 0.5], ["Pt", "1h", 0.5, 0.5, 0.5], ["O", "2m", 0.3675, 0, 0.2578], ["O", "2n", 0.2085, 0.5, 0.5423]], "relaxed_in": "r²SCAN", "starting_structure": "a calculated one, made by putting other elements into a structure from the Materials Project or the Crystallography Open Database and relaxing it with the learned potential PET-OMat", "slab": {"atoms": 48, "thickness_A": 16.4, "surface_cell": {"a": 6.0, "b": 7.06, "gamma": 115.1}}}, "values": {"mean_surface_energy_J_per_m2": null, "ionisation_energy_eV": null, "electron_affinity_eV": null}, "ground_state": {"method": "r²SCAN", "program": "dft", "energy_above_hull_meV_per_atom": 0, "magnetic_order": "antiferromagnetic"}, "notes_on_the_results": {"notes": ["Those differ slightly, which adds to the error of any difference between the runs, and can by itself fail a check.", "The slab, or the cell that it's set against, may not have kept the crystal's state of spins and orbitals, since the slab has under a quarter of that cell's gap. So its figures are unreliable, and none is given as a value.", "The cut breaks 10.4 Ag–O (2.10 to 2.17 Å) bonds per nm², besides 10.4 Ag–O (2.96 Å) contacts, for the two new faces together.", "The remaining notes are on the crystal's structure and ground state.", "Without a U, the gap in r²SCAN of a compound with moments on an open d shell can be several times too narrow."], "on_the_method": {"known_error": "None applies, since it gives no value."}}, "run_times": {"this_property": ["The learned potential PET-OMat, first guess at the structure, which DFT may not use (16 atoms): 13 s on 4 vCPUs (AMD EPYC).", "The learned potential PET-OMat, screening and relaxations of candidate slabs, 3 runs (at most 96 atoms): from 1.9 min (1 face) to 6.7 min (12 faces) on 16 vCPUs (Intel Xeon), summing to 12 min.", "r²SCAN single point, with its SCF unconverged (48 atoms, 25 k-points, spin-polarised, cell with vacuum): 8.9 min on 16 vCPUs (AMD EPYC).", "r²SCAN single point (48 atoms, 25 k-points, spin-polarised, cell with vacuum): 12 min on 32 vCPUs (Intel Xeon).", "r²SCAN single point, 20 runs (spin-polarised): from 16 s (16 atoms, 175 k-points) to 24 min (96 atoms, 45 k-points, cell with vacuum) on 16 vCPUs, summing to 1.8 h.", "r²SCAN relaxation in a fixed cell, 8 runs (spin-polarised, cell with vacuum): from 69 s (32 atoms, 36 k-points, 3 steps) to 44 min (96 atoms, 18 k-points, 8 steps) on 16 vCPUs, summing to 64 min.", "HSE06 single point with band energies (16 atoms, 32 k-points, bands at 4 k-points, spin-polarised): 30 s on 16 vCPUs (AMD EPYC).", "r²SCAN single point with band energies (16 atoms, 32 k-points, bands at 1 k-point, spin-polarised): 13 s on 4 vCPUs (AMD EPYC).", "r²SCAN single point with band energies (16 atoms, 5×5×5 k-mesh, bands at 1 k-point, spin-polarised): 12 s on 16 vCPUs (Intel Xeon).", "HSE06 single point, 2 runs (32 atoms, 16 k-points, spin-polarised, cell with vacuum): 7.9 to 9.1 min each on 16 vCPUs (Intel Xeon).", "HSE06 single point (64 atoms, 8 k-points, spin-polarised, cell with vacuum): 30 min on 32 vCPUs (AMD EPYC).", "r²SCAN relaxation in a fixed cell, with its SCF unconverged, 2 runs (64 atoms, 8 k-points, spin-polarised, cell with vacuum): 18 min and 45 min (2 steps) on 16 vCPUs.", "r²SCAN relaxation in a fixed cell, 2 runs (64 atoms, 8 k-points, spin-polarised, cell with vacuum): 70 min (8 steps) and 98 min (7 steps) on 32 vCPUs.", "r²SCAN relaxation in a fixed cell (32 atoms, 16 k-points, spin-polarised, cell with vacuum, 7 steps): 9.3 min on 16 vCPUs (Intel Xeon).", "Together these used 187 vCPU-hours.", "These runs were for 3 cuts of its faces together."]}}